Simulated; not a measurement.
{"series": "Core levels after adsorption of XeF2 on hydroxylated amorphous oxides", "what_changes": "the oxide", "about": "These values are gathered from the members' own records, and the series may have further members that aren't given here. A pair of members is compared in the methods that have both. The methods disagree on it if two put it in opposite orders, each by more than any stated margin, and it's otherwise too close to tell if one is within that margin. Signs are counted likewise. A percentage is null where the mean size is within the margin. Agreement between methods doesn't show that they're right.", "quantities": [{"quantity": "F 1s binding energy from the clean face's vacuum level, in eV", "methods_and_checks": ["Plane-wave PAW DFT in VASP 6.6.1, as the difference of total energies with and without a core hole, corrected on a surface for the hole's periodic images. Each functional takes the same structure, which r²SCAN+rVV10 in our DFT code relaxed, mostly from a learned potential's proposal. Each element's binding energies are tied to one measured line, so the functionals' agreement on their size shows little, and it's their changes between members that test them. The runs have a frozen core, and on our test molecules r²SCAN's 2p shifts of Al, Si, P and S were on average 6 to 7% larger than all-electron PySCF's, by up to 0.6 eV, and some metals' were off by as large a share or more. A small shift whose initial- and final-state parts nearly cancel can be off by a larger one. A member with unlike atoms of an element gives the sort that its note names. Unless the quantity names an element, that atom can be of another element from one member to the next, as the one that binds comes first. Outside metals each face has its own zero, its vacuum level, so a change of binding energy between faces includes that of their potentials, and spectra wouldn't show it as it stands. Members can differ in their site and coverage, and their own records have the known errors."], "members": [{"member": "amorphous Al₂O₃ with 7.2 OH per nm²", "note": "1s of F in XeF2, bonded to Xe, and to Al of the surface; its own record has a doubt; its sort is unchecked against measurements. Its energy was slow to settle, probably as electrons drifted into a level that the hole pulls down, so every functional's value may include some or all of that transfer. Its values, but for PBEsol's, are from a second start, which stops sooner, with less transfer of electrons, and where a transfer is real the first may be the better.", "HSE06": 691.08, "PBEsol": 690.93}, {"member": "amorphous InGaZnO₄ with 6.9 OH per nm²", "note": "1s of F in XeF2 (which has no bond to the surface), bonded to Xe; its own record has a doubt; its sort is unchecked against measurements. Its energy was slow to settle, probably as electrons drifted into a level that the hole pulls down, so every functional's value may include some or all of that transfer. Its values, but for PBEsol's, are from a second start, which stops sooner, with less transfer of electrons, and where a transfer is real the first may be the better.", "PBEsol": 689.91}, {"member": "amorphous HfO₂ with 6.7 OH per nm²", "note": "1s of F in XeF2, bonded to Xe, and to Hf of the surface; its own record has a doubt; its sort is unchecked against measurements. Its energy was slow to settle, probably as electrons drifted into a level that the hole pulls down, so every functional's value may include some or all of that transfer. Its values, but for PBEsol's, are from a second start, which stops sooner, with less transfer of electrons, and where a transfer is real the first may be the better.", "HSE06": 690.26, "PBEsol": 690.16}]}, {"quantity": "shift from free XeF2's F bonded to Xe, in eV", "methods_and_checks": ["Plane-wave PAW DFT in VASP 6.6.1, as the difference of total energies with and without a core hole, corrected on a surface for the hole's periodic images. Each functional takes the same structure, which r²SCAN+rVV10 in our DFT code relaxed, mostly from a learned potential's proposal. Each element's binding energies are tied to one measured line, so the functionals' agreement on their size shows little, and it's their changes between members that test them. The runs have a frozen core, and on our test molecules r²SCAN's 2p shifts of Al, Si, P and S were on average 6 to 7% larger than all-electron PySCF's, by up to 0.6 eV, and some metals' were off by as large a share or more. A small shift whose initial- and final-state parts nearly cancel can be off by a larger one. A member with unlike atoms of an element gives the sort that its note names. Unless the quantity names an element, that atom can be of another element from one member to the next, as the one that binds comes first. Outside metals each face has its own zero, its vacuum level, so a change of binding energy between faces includes that of their potentials, and spectra wouldn't show it as it stands. Members can differ in their site and coverage, and their own records have the known errors."], "members": [{"member": "amorphous Al₂O₃ with 7.2 OH per nm²", "note": "1s of F in XeF2, bonded to Xe, and to Al of the surface; counted from free XeF2's F bonded to Xe; its own record has a doubt; its sort is unchecked against measurements. Its energy was slow to settle, probably as electrons drifted into a level that the hole pulls down, so every functional's value may include some or all of that transfer. Its values, but for PBEsol's, are from a second start, which stops sooner, with less transfer of electrons, and where a transfer is real the first may be the better.", "HSE06": -0.14, "PBEsol": -0.53}, {"member": "amorphous InGaZnO₄ with 6.9 OH per nm²", "note": "1s of F in XeF2 (which has no bond to the surface), bonded to Xe; counted from free XeF2's F bonded to Xe; its own record has a doubt; its sort is unchecked against measurements. Its energy was slow to settle, probably as electrons drifted into a level that the hole pulls down, so every functional's value may include some or all of that transfer. Its values, but for PBEsol's, are from a second start, which stops sooner, with less transfer of electrons, and where a transfer is real the first may be the better.", "HSE06": -1.19, "PBEsol": -1.56}, {"member": "amorphous HfO₂ with 6.7 OH per nm²", "note": "1s of F in XeF2, bonded to Xe, and to Hf of the surface; counted from free XeF2's F bonded to Xe; its own record has a doubt; its sort is unchecked against measurements. Its energy was slow to settle, probably as electrons drifted into a level that the hole pulls down, so every functional's value may include some or all of that transfer. Its values, but for PBEsol's, are from a second start, which stops sooner, with less transfer of electrons, and where a transfer is real the first may be the better.", "HSE06": -0.96, "PBEsol": -1.31}]}, {"quantity": "shift from the substrate's own line, of a surface atom that the species has changed, in eV", "methods_and_checks": ["Plane-wave PAW DFT in VASP 6.6.1, as the difference of total energies with and without a core hole, corrected on a surface for the hole's periodic images. Each functional takes the same structure, which r²SCAN+rVV10 in our DFT code relaxed, mostly from a learned potential's proposal. Each element's binding energies are tied to one measured line, so the functionals' agreement on their size shows little, and it's their changes between members that test them. The runs have a frozen core, and on our test molecules r²SCAN's 2p shifts of Al, Si, P and S were on average 6 to 7% larger than all-electron PySCF's, by up to 0.6 eV, and some metals' were off by as large a share or more. A small shift whose initial- and final-state parts nearly cancel can be off by a larger one. A member with unlike atoms of an element gives the sort that its note names. Unless the quantity names an element, that atom can be of another element from one member to the next, as the one that binds comes first. Outside metals each face has its own zero, its vacuum level, so a change of binding energy between faces includes that of their potentials, and spectra wouldn't show it as it stands. Members can differ in their site and coverage, and their own records have the known errors."], "members": [{"member": "amorphous Al₂O₃ with 7.2 OH per nm²", "note": "2p3/2 of surface Al bonded to 5 O, and to F of the species; its sort is unchecked against measurements", "r²SCAN": 0.88, "HSE06": 0.9, "PBEsol": 0.84}, {"member": "amorphous HfO₂ with 6.7 OH per nm²", "note": "4f7/2 of surface Hf bonded to 6 O, and to F of the species; its sort is unchecked against measurements", "r²SCAN": 0.42, "HSE06": 0.45, "PBEsol": 0.4}], "agreement": {"margin": 0.1, "all methods": {"on_each_member's_sign": {"agree": 2, "disagree": 0}, "on_each_pair's_order": {"agree": 1, "disagree": 0}}, "HSE06 against r²SCAN": {"on_each_member's_sign": {"agree": 2, "disagree": 0}, "on_each_pair's_order": {"agree": 1, "disagree": 0}, "mean_difference": 0.025, "mean_absolute_difference_as_percent_of_the_mean_size": 3.8, "mean_absolute_difference_in_changes_between_members_as_percent_of_their_mean_size": 2.2}, "PBEsol against r²SCAN": {"on_each_member's_sign": {"agree": 2, "disagree": 0}, "on_each_pair's_order": {"agree": 1, "disagree": 0}, "mean_difference": -0.03, "mean_absolute_difference_as_percent_of_the_mean_size": 4.6, "mean_absolute_difference_in_changes_between_members_as_percent_of_their_mean_size": 4.3}}}]}